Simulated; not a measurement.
{"formula": "SrYAl3O7", "space_group": "Cmm2", "property": "surface energy and band edges", "of": {"face": "(0 1 0)", "terminations": ["Sr, with 2 O (out of 3 O) at 0.43 Å and Y2Al2O4 at 1.79 Å beneath it as cut", "O (out of 3 O), with Al at 0.16 Å, 2 O at 0.94 Å, 2 Al at 1.38 Å, 2 O at 1.82 Å, Sr at 2.37 Å, Al at 2.61 Å, 3 O at 2.79 Å and Y2Al2O4 at 4.16 Å beneath it as cut"]}, "method": {"name": "r²SCAN on a slab", "program": "dft"}, "notes": ["The cut isn't flat, but goes round some atoms.", "The slab's two sides differ, so its energy and stress are their means, and any pair of numbers is in the order of the terminations.", "The slab is bare and stoichiometric. A learned potential (PET-OMat) chose its cut and starting positions, from which r²SCAN relaxed it, with its middle held.", "The remaining notes are on the crystal's structure and ground state.", "The gap in r²SCAN is typically 20 to 30% too narrow, by our tests."], "caution": "Some of these results are doubtful; see the notes after them.", "values": {"mean_surface_energy_J_per_m2": null, "ionisation_energy_eV": null, "electron_affinity_eV": null}, "structure": {"cell": {"a": 10.906, "b": 11.109, "c": 5.118}, "sites": [["Sr", "4e", 0, 0.1611, 0], ["Y", "4d", 0.3405, 0, 0.0268], ["Al", "4c", 0.25, 0.25, 0.4998], ["Al", "4d", 0.1498, 0, 0.47], ["Al", "4e", 0, 0.3601, 0.5496], ["O", "2a", 0, 0, 0.3583], ["O", "2b", 0, 0.5, 0.7127], ["O", "4d", 0.1628, 0, 0.8054], ["O", "4e", 0, 0.3746, 0.2106], ["O", "8f", 0.1257, 0.2897, 0.6952], ["O", "8f", 0.2203, 0.122, 0.3034]], "relaxed_in": "r²SCAN", "starting_structure": "a calculated one from the Materials Project", "slab": {"atoms": 72, "thickness_A": 16.7, "surface_cell": {"a": 5.12, "b": 10.91, "gamma": 90.0}}}, "ground_state": {"method": "r²SCAN", "program": "dft", "energy_above_hull_meV_per_atom": 18, "magnetic_order": "none"}, "notes_on_the_results": {"notes": ["More than 3.5 Å below the face, neighbouring atoms move 0.5 Å against each other as the slab relaxes, so it may no longer be a piece of this crystal. So its figures are unreliable, and none is given as a value.", "The cut breaks 7.2 Y–O (2.42 to 2.91 Å), 5.4 Al–O (1.76 to 1.77 Å) and 5.4 Sr–O (2.52 to 2.61 Å) bonds per nm², for the two new faces together."], "on_the_method": {"known_error": "None applies, since it gives no value."}}, "run_times": {"this_property": ["The learned potential PET-OMat, first guess at the structure, which DFT may not use (24 atoms): 7 s on 4 vCPUs (AMD EPYC).", "The learned potential PET-OMat, screening and relaxations of candidate slabs, 5 runs (at most 128 atoms): from 2.4 min (1 face) to 15 min (14 faces) on 16 vCPUs, summing to 34 min.", "r²SCAN single point, 14 runs: from 14 s (72 atoms, 8 k-points, cell with vacuum) to 3.9 min (72 atoms, 77 k-points, cell with vacuum) on 16 vCPUs, summing to 19 min.", "r²SCAN single point, 5 runs: from 24 s (24 atoms, 45 k-points) to 75 s (48 atoms, 24 k-points) on 4 vCPUs (Intel Xeon), summing to 3.2 min.", "r²SCAN relaxation in a fixed cell, 3 runs (cell with vacuum): from 52 s (72 atoms, 8 k-points, 9 steps) to 75 s (96 atoms, 6 k-points, 8 steps) on 16 vCPUs (Intel Xeon), summing to 3.1 min.", "r²SCAN single point with band energies (72 atoms, 8 k-points, bands at 18 k-points, cell with vacuum): 77 s on 16 vCPUs (Intel Xeon).", "r²SCAN single point with band energies, 2 runs (24 atoms, bands at 1 k-point): 14 s (16 k-points) and 23 s (36 k-points) on 4 vCPUs (Intel Xeon).", "HSE06 single point with band energies (24 atoms, 16 k-points, bands at 1 k-point): 28 s on 16 vCPUs (AMD EPYC).", "Together these used 16 vCPU-hours.", "These runs were for 5 cuts of its faces together."]}}